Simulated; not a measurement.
{"formula": "Ca2P2Se6", "space_group": "P2_1/c", "property": "vacancy", "of": {"defect": "Ca vacancy", "charge": 0}, "method": {"name": "r²SCAN supercell, relaxed in a fixed cell", "program": "dft", "known_error": "In 25 pure metals the vacancy's energy was 0.3 eV from the measured one on average and up to 1.1 eV off, and five vacancies other than O's in compounds with a gap were 0.2 to 1.1 eV too low; no alloy or metallic compound was checked, and of magnetic compounds only two oxides, whose O vacancies were 0.3 and 0.9 eV too high."}, "notes": ["Only the neutral defect was calculated, though in a crystal with a gap a charged one may cost less.", "The remaining notes are on the crystal's structure and ground state.", "The gap in r²SCAN is typically 20 to 30% too narrow, by our tests."], "caution": "The crystal's structure or ground state is in some doubt; see the notes after the results.", "structure": {"cell": {"a": 6.897, "b": 7.575, "c": 11.697, "beta": 124.04}, "sites": [["Ca", "4e", 0.2145, 0.1154, 0.2529], ["P", "4e", 0.1289, 0.6064, 0.0636], ["Se", "4e", 0.0947, 0.1898, 0.9352], ["Se", "4e", 0.2737, 0.7011, 0.9493], ["Se", "4e", 0.3877, 0.0127, 0.7631]], "relaxed_in": "r²SCAN", "starting_structure": "a measured one from the Crystallography Open Database"}, "values": {"formation_energy_with_its_atom_put_in_its_element_eV": null, "element_as": null, "change_of_net_moment_muB": null}, "ground_state": {"method": "r²SCAN", "program": "dft", "energy_above_hull_meV_per_atom": 0, "magnetic_order": "none"}, "notes_on_the_results": {"notes": ["Its energy isn't settled. Of the 40 atoms over 5.1 Å away, it moves 1 by more than the 0.5 Å that is allowed. The largest such move is Se's 0.67 Å, so the supercell may be too small for it, or the crystal unstable. In a supercell of 60 atoms that repeats every 10.2 Å, the calculation gave 6.84 eV for the vacancy, against fcc Ca (space group Fm-3m). A lone vacancy's energy in this crystal may be very different, so nothing here counts as a value. A learned potential (PET-OMat) gave DFT its first guess. Four further starting structures for DFT had a new bond between two of the vacancy's anions. One of those gave the lowest form.", "The remaining notes are on the crystal's structure and ground state.", "Learned potentials relaxed some other structures of this formula and put them higher, and DFT didn't calculate them, so one may still be lower."]}, "run_times": {"this_property": ["The learned potential PET-OMat, relaxations of a supercell with a vacancy (59 atoms, 1 defect position): 44 s on 16 vCPUs (AMD EPYC).", "r²SCAN relaxation in a fixed cell, 11 runs (6 k-points): from 30 s (59 atoms, 5 steps) to 3.8 min (59 atoms, spin-polarised, 8 steps) on 16 vCPUs, summing to 21 min.", "r²SCAN single point, 25 runs: from 12 s (20 atoms, 54 k-points) to 3.5 min (59 atoms, 18 k-points, spin-polarised) on 16 vCPUs, summing to 24 min.", "r²SCAN single point (20 atoms, 18 k-points): 11 s on 4 vCPUs (Intel Xeon).", "Together these used 12 vCPU-hours.", "Its runs, timed or not, include those on the perfect crystal, but not any shared ones behind its element's energy."]}}